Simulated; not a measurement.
{"formula": "Ba3AgSi2O8", "space_group": "C2/m", "property": "orbital make-up of the electronic states", "method": {"name": "r²SCAN, with Löwdin's projections of the states", "program": "our DFT code", "known_error": "In our tests on 61 crystals, our DFT code and VASP agreed within 0.05 eV on a centre and 1 point on a share nine times in ten, but another choice of orbitals often changes a share by 10 to 60% of itself, and typically moves a centre by 0.1 eV, or by 0.3 for an early metal's d and 0.7 for a metal's p."}, "notes": ["Our DFT code projects the states on free atoms' orbitals, made orthogonal by Löwdin's method, and our own script averages over energy, so counts and shares are approximate.", "A shell's centre is the mean energy of the middle 80% of its filled states, over all its element's atoms, and its marks are the means around their 10% and 90% points. Its count includes its share of the bonds, so a formally empty shell has one too.", "What a shell has below the lowest energy that is counted, as in the 2s bands of N, O and F, is left out, so its count can be short.", "Energies are from the valence-band top, and states are counted down to −12 eV, or −17 for Ba 5p. A shell may have gaps between its marks, so its centre is a mean and needn't be a level. Weight in a distant band can pull a mark far out, and the centre too.", "The shares of the highest filled and the lowest empty state are means over any states that are degenerate with them. Those within 0.3 eV can differ, since a flatter band nearby can outweigh that state.", "The rest of the states lies in shells that aren't named, such as most elements' outer s, or in no orbital, as between the atoms. Most metals' empty p shells aren't projected on, so their neighbours' counts and shares take in part of that weight.", "The empty d shell of Ba is projected on for the shares, and not for the counts.", "The d shell of Ba is wide enough to take in part of the neighbours' states, so its weight in the filled states can be too high.", "These states are calculated without spin–orbit coupling, which would split Ba 5p.", "The remaining notes are on the crystal's structure and ground state.", "r²SCAN can choose the wrong magnetic order, or give one to a crystal that really has none."], "caution": "The crystal's structure or ground state is in some doubt; see the notes after the results.", "values": {"filled_shells": {"Ag 4d": {"electrons_per_atom": 9.5, "centre_eV": -2.84, "lower_mark_eV": -4.8, "upper_mark_eV": -0.7}, "Ba 5p": {"electrons_per_atom": 5.9, "centre_eV": -10.67, "lower_mark_eV": -10.9, "upper_mark_eV": -9.6}, "Si 3p": {"electrons_per_atom": 0.9, "centre_eV": -3.58, "lower_mark_eV": -6.2, "upper_mark_eV": -1.8}, "O 2p": {"electrons_per_atom": 5.3, "centre_eV": -2.16, "lower_mark_eV": -5.0, "upper_mark_eV": -0.5}}, "shares_within_0.3_eV_of_the_valence_band_top_percent": {"O 2p": 76, "Ag 4d": 19, "Ba 5d": 2, "the rest": 3}, "shares_within_0.3_eV_of_the_conduction_band_bottom_percent": {"O 2p": 49, "Ag 4d": 43, "Ba 5d": 1, "Si 3p": 1, "the rest": 6}, "shares_of_the_highest_filled_state_percent": {"O 2p": 74, "Ag 4d": 21, "Ba 5d": 1, "the rest": 3}, "shares_of_the_lowest_empty_state_percent": {"O 2p": 45, "Ag 4d": 44, "Ba 5d": 2, "Si 3p": 1, "the rest": 7}}, "structure": {"cell": {"a": 9.765, "b": 5.83, "c": 7.423, "beta": 93.25}, "sites": [["Ag", "2a", 0, 0, 0], ["Ba", "2c", 0, 0, 0.5], ["Ba", "4i", 0.3389, 0, 0.8323], ["Si", "4i", 0.3257, 0, 0.2794], ["O", "4i", 0.162, 0, 0.205], ["O", "4i", 0.3289, 0, 0.4956], ["O", "8j", 0.1015, 0.2727, 0.803]], "relaxed_in": "r²SCAN", "starting_structure": "a calculated one from the Alexandria database"}, "ground_state": {"method": "r²SCAN", "program": "our DFT code", "energy_above_hull_meV_per_atom": 65, "magnetic_order": "antiferromagnetic"}, "notes_on_the_results": {"notes": ["The highest energy at which Ba 5p holds most of the states is −10.33 eV, and the next band begins 3.60 eV above that.", "The remaining notes are on the crystal's structure and ground state.", "The crystal's relaxation began in space group P-3m1 with 14 atoms in the primitive cell, and didn't keep that symmetry.", "Without a U, the gap in r²SCAN of a compound with moments on an open d shell can be several times too narrow."]}, "run_times": {"this_property": ["Our DFT code, r²SCAN single point with density of states, 2 runs (28 atoms, 60 k-points, 480-point k-mesh for the density of states, spin-polarised): 2.7 to 2.9 min each on 16 vCPUs (AMD EPYC).", "Of these, the runs added for the analysis of the shells (methods run: r²SCAN) used 44 vCPU-minutes.", "Of these, the runs added for the analysis of the band edges (methods run: r²SCAN) used 46 vCPU-minutes.", "A calculation may also rest on runs that weren't added for it."]}}